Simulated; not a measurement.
{"formula": "NbSi", "space_group": "P2_13", "property": "relaxed structure and formation energy", "method": {"name": "r²SCAN", "program": "dft", "known_error": "On alloys and other crystals with few anions or none in our tests, it missed measured formation enthalpies by 0.05 eV per atom and volumes by 1.5% on average. Its competing phases and elements may have used one too. Put on one zero, their energies agreed within 0.13 meV per atom in nine of ten, but about one magnetic run in fifty ended in another state."}, "notes": ["A learned potential took the relaxation's first steps, and DFT finished it. No distortion of lower symmetry was looked for, except any that an order of spins or orbitals brings, so the crystal may be unstable against one.", "The hull is built from a list of measured and predicted phases of these elements, in the same method. Most of those were relaxed by a learned potential and then loosely by DFT, which in a few left the potential's cell as it was.", "In our tests the cohesive energies of 22 transition metals missed by 0.4 eV per atom on average, and a compound carries its elements' errors in proportion.", "The states at the Fermi level are averaged over about 0.1 eV.", "The formation energy is relative to bcc Nb and diamond Si."], "values": {"formation_energy_eV_per_atom": -0.474, "energy_above_hull_meV_per_atom": 177, "cohesive_energy_eV_per_atom": 6.02, "band_gap_eV": 0.0, "states_at_fermi_level_per_eV_per_atom": 0.41, "unenhanced_sommerfeld_coefficient_mJ_per_K2_per_mol_of_atoms": 0.96, "density_g_per_cm3": 6.26, "volume_Å3_per_atom": 16.04, "magnetic_order": "none", "dimensions_of_bonding": 3, "is_polar": false, "nearest_neighbours_Å": {"Nb–Si": 2.56}, "neighbours": {"Nb": "7 Si (1 at 2.56, 3 at 2.67 and 3 at 2.79 Å) and 6 Nb at 3.10 Å", "Si": "7 Nb (1 at 2.56, 3 at 2.67 and 3 at 2.79 Å)"}, "shortest_distances_of_other_pairs_Å": {"Si–Si": 3.11}, "lowest_mixture_of_other_formulas": [{"formula": "Nb5Si3", "space_group": "I4/mcm", "share_of_atoms": 0.571, "formation_energy_eV_per_atom": -0.738, "structure_is_from": "the Materials Project"}, {"formula": "NbSi2", "space_group": "P6_422", "share_of_atoms": 0.429, "formation_energy_eV_per_atom": -0.535, "structure_is_from": "the Materials Project"}], "energy_above_that_mixture_meV_per_atom": 177}, "structure": {"cell": {"a": 5.044}, "sites": [["Nb", "4a", 0.1105, 0.1105, 0.1105], ["Si", "4a", 0.4031, 0.4031, 0.4031]], "relaxed_in": "r²SCAN", "before_relaxation": {"source": "a guess, made by putting other elements into a known structure and scaling its cell", "space_group": "P2_13", "cell": {"a": 5.014}, "sites": [["Nb", "4a", 0.1108, 0.1108, 0.1108], ["Si", "4a", 0.4031, 0.4031, 0.4031]]}}, "notes_on_the_results": {"notes": ["Another structure of this formula, one from Alexandria in space group Cmcm, lies 136 meV per atom below the crystal. That structure has a formation energy of −0.610 eV per atom and 15.4 Å³ per atom, and is listed with 4 atoms in its primitive cell. On its own mesh of k-points, that structure's gap is zero in r²SCAN.", "No lower state came from starting with parallel spins."]}, "run_times": {"relaxation_and_ground_state": ["The learned potential PET-MAD, first guess at the structure, which DFT may not use (8 atoms): 9 s on 4 vCPUs (Intel Xeon).", "r²SCAN single point, 5 runs (8 atoms): from 6 s (250 k-points, light settings) to 13 s (250 k-points, spin-polarised, light settings) on 4 vCPUs (AMD EPYC), summing to 47 s.", "r²SCAN relaxation (8 atoms, 432 k-points, 5 steps): 18 s on 4 vCPUs (AMD EPYC).", "r²SCAN single point with band energies (8 atoms, 432 k-points, bands at 100 k-points): 17 s on 4 vCPUs (AMD EPYC).", "Together these used 6.1 vCPU-minutes."]}}